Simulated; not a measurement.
{"formula": "AgBi2SnSe4", "space_group": "P2/m", "property": "Bader charges", "method": {"name": "r²SCAN+rVV10, with Bader's analysis of the density", "program": "our DFT code", "known_error": "In our tests on over 100 crystals, our DFT code's and VASP's mean charges of an element differed by 0.01 e in the median, and by about 0.3 e at most, in perchlorates, where our DFT code's match a calculation with all the electrons."}, "notes": ["Sites are numbered by element in the order of the structure's list, and are given only where an element's atoms differ by 0.05 e or more.", "A Bader charge is not an oxidation state: in a salt it's usually smaller, and in an alloy it also counts how the atoms share the space.", "Our own script averages the atoms' charges, and gives any maximum of the density on a bond between two like atoms of a non-metal or metalloid to those atoms.", "Electrons between the atoms, as in an electride, count as an atom's unless the density has a maximum there.", "The values leave out spin–orbit coupling."], "structure": {"cell": {"a": 7.058, "b": 4.449, "c": 7.121, "beta": 112.37}, "sites": [["Ag", "1a", 0, 0, 0], ["Bi", "1e", 0.5, 0.5, 0], ["Bi", "1g", 0.5, 0, 0.5], ["Sn", "1f", 0, 0.5, 0.5], ["Se", "2m", 0.2466, 0, 0.7517], ["Se", "2n", 0.2424, 0.5, 0.2423]], "relaxed_in": "r²SCAN+rVV10", "starting_structure": "a calculated one from the Alexandria database"}, "values": {"mean_charges_e": {"Ag": 0.37, "Bi": 0.97, "Sn": 0.87, "Se": -0.79}, "charges_of_unlike_sites_e": {"Bi1": 0.93, "Bi2": 1.0}, "mean_basin_volumes_Å3": {"Ag": 20.8, "Bi": 25.0, "Sn": 23.1, "Se": 28.2}}, "ground_state": {"method": "r²SCAN+rVV10", "program": "our DFT code", "energy_above_hull_meV_per_atom": 101, "magnetic_order": "none"}, "run_times": {"this_property": ["Our DFT code, r²SCAN+rVV10 single point with Bader charges (8 atoms, 480 k-points): 14 s on 16 vCPUs (AMD EPYC)."]}}